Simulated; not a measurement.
{"formula": "InSb", "space_group": "P4_2/mnm", "property": "relaxed structure and formation energy", "method": {"name": "r²SCAN+rVV10", "program": "dft"}, "notes": ["A learned potential took the relaxation's first steps, and DFT finished it. No distortion of lower symmetry was looked for, except any that an order of spins or orbitals brings, so the crystal may be unstable against one.", "The hull is built from a list of measured and predicted phases of these elements, in the same method. Most of those were relaxed by a learned potential and then loosely by DFT, which in a few left the potential's cell as it was.", "The formation energy is relative to fcc In and rhombohedral Sb.", "With spin–orbit coupling a gap in r²SCAN+rVV10 is usually too narrow, so it needn't be nearer the real one than the gap without."], "caution": "Some of these results are doubtful; see the notes after them.", "values": {"formation_energy_eV_per_atom": -0.122, "energy_above_hull_meV_per_atom": 79, "cohesive_energy_eV_per_atom": 2.84, "band_gap_eV": 0.18, "gap_is_direct": true, "least_direct_gap_eV": 0.18, "density_g_per_cm3": 5.36, "volume_Å3_per_atom": 36.62, "magnetic_order": "none", "formation_energy_with_spin_orbit_eV_per_atom": -0.124, "band_gap_with_spin_orbit_eV": 0.0, "states_at_fermi_level_with_spin_orbit_per_eV_per_atom": 0.006, "dimensions_of_bonding": 3, "is_polar": false, "nearest_neighbours_Å": {"In–Sb": 2.81}, "neighbours": {"In": "4 Sb (2 at 2.81 and 2 at 2.85 Å) [tetrahedron, angles 92 to 113°]", "Sb": "4 In (2 at 2.81 and 2 at 2.85 Å) [tetrahedron, angles 88 to 114°]"}, "shortest_distances_of_other_pairs_Å": {"In–In": 3.96}, "lowest_mixture_of_other_formulas": [{"formula": "In5Sb3", "space_group": "I4/mcm", "share_of_atoms": 0.667, "formation_energy_eV_per_atom": -0.014, "structure_is_from": "the Materials Project"}, {"formula": "InSb3", "space_group": "R-3m", "share_of_atoms": 0.333, "formation_energy_eV_per_atom": -0.025, "structure_is_by_analogy": true}], "energy_above_that_mixture_meV_per_atom": -104}, "measured": ["Measured on InSb (zincblende, F-43m): band gap 0.17 eV (300 K).", "Measured on InSb (F-43m): band gap 0.16 eV.", "Measured on InSb (sphalerite, F-43m): band gap 0.18 eV (at Γ).", "Measured on InSb (cubic, F-43m): band gap 0.18 eV (300 K).", "Measured on InSb (F-43m): cohesive energy 2.81 eV per atom (with the zero-point energy taken out).", "Measured on InSb (F-43m): cohesive energy 128.5 kcal/mol, or 2.786 eV per atom.", "Measured on InSb (zincblende, F-43m): cohesive energy 2.8 eV per atom.", "Measured on InSb (cubic -43m, F-43m): density 5770 kg/m³.", "Measured on InSb (cubic, F-43m): density 5.78 g/cm³.", "Measured on InSb (F-43m): density 5.77 g/cm³ (300 K).", "Measured on InSb (zincblende, F-43m): formation enthalpy -30.5 kJ/mol (300 K).", "Measured on InSb (F-43m): formation enthalpy -30.5 kJ/mol (298.15 K).", "Measured on InSb (F-43m): formation enthalpy -7.44 kcal/mol (298 K).", "Measured on InSb (F-43m): volume 33.98 Å³/atom (diffraction)."], "structure": {"cell": {"a": 7.958, "c": 4.626}, "sites": [["In", "4f", 0.1761, 0.1761, 0], ["Sb", "4g", 0.1822, 0.8178, 0]], "relaxed_in": "r²SCAN+rVV10", "before_relaxation": {"source": "a calculated one from the Alexandria database", "space_group": "P4_2/mnm", "cell": {"a": 8.098, "c": 4.695}, "sites": [["In", "4f", 0.1769, 0.1769, 0], ["Sb", "4g", 0.1808, 0.8192, 0]]}}, "notes_on_the_results": {"notes": ["The values with spin–orbit coupling rest on a further run, with no atom moved. All the others leave it out. The states at the Fermi level that it has with the coupling are averaged over about 0.1 eV, and the mesh of k-points doesn't resolve so few.", "With a gap as narrow as this crystal's, r²SCAN+rVV10 can put the wrong valley lowest, as it does in Ge.", "The crystal lies 79 meV per atom above another structure of this formula, a measured one (COD 9008853) in space group F-43m. That structure has a formation energy of −0.201 eV per atom and 34.5 Å³ per atom, and is listed with 2 atoms in its primitive cell. On its own mesh of k-points, that structure's gap is 0.1 eV in r²SCAN+rVV10 (a full calculation, which looks between those k-points, may find it up to 1 eV narrower, or closed).", "No moments survive from a start with parallel spins.", "The band gap is direct, at Γ.", "With spin–orbit coupling any gap is at most 0.03 eV.", "In r²SCAN+rVV10, a gap as narrow as this crystal's is often half the real one, or less."], "on_the_method": {"known_error": "On compounds with a large volume per atom in our tests, it missed measured formation enthalpies by 0.06 eV per atom and volumes by 1.7% on average. Its competing phases and elements may have used any of our builds. Put on one zero, their energies agreed within 0.13 meV per atom in nine of ten, but about one magnetic run in fifty ended in another state."}}, "run_times": {"relaxation_and_ground_state": ["The learned potential PET-MAD, first guess at the structure, which DFT may not use (8 atoms): 12 s on 4 vCPUs (AMD EPYC).", "r²SCAN+rVV10 single point, 4 runs (8 atoms): from 7 s (48 k-points, light settings) to 11 s (48 k-points, spin-polarised, light settings) on 4 vCPUs (AMD EPYC), summing to 37 s.", "r²SCAN+rVV10 relaxation (8 atoms, 72 k-points, 5 steps): 15 s on 4 vCPUs (AMD EPYC).", "r²SCAN+rVV10 relaxation (8 atoms, 128 k-points, 4 steps): 9 s on 16 vCPUs (AMD EPYC).", "r²SCAN+rVV10 single point with band energies, 3 runs (8 atoms, 72 k-points): from 8 s (bands at 3 k-points) to 18 s (bands at 54 k-points) on 4 vCPUs (AMD EPYC), summing to 36 s.", "r²SCAN+rVV10+SOC single point with band energies (8 atoms, 48 k-points, bands at 10 k-points): 9 s on 16 vCPUs (AMD EPYC).", "r²SCAN+rVV10+SOC single point with density of states (8 atoms, 64 k-points, 512-point k-mesh for the density of states): 79 s on 16 vCPUs (AMD EPYC).", "Together these used 33 vCPU-minutes."]}}